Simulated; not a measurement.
{"formula": "AuU(PO4)2", "space_group": "C2/m", "property": "Mössbauer parameters", "of": {"nucleus": "197Au"}, "method": {"name": "r²SCAN", "program": "dft", "known_error": "Those of linear gold(I) were 11 to 38% too small, and those of square-planar gold(III) up to 1.9 mm/s off, most of all where the measured one is near zero. These runs use the DFT code's usual PAW data, as the ground state did."}, "notes": ["The hyperfine field rests on the calculated magnetic order, leaves out its orbital and dipolar parts, which can be as large, and isn't given as a value. It has hardly been tested at this nucleus, and may be several times off.", "Spin–orbit coupling is left out, which can move the gradients at and beside Au and U. In our tests it moved some heavy elements' by next to nothing, and Bi's in Bi₂Se₃ by over half.", "The gradients are those of the magnetic state, whose order, uneven filling of the orbitals or slight distortion can give a site a gradient or an asymmetry that the structure's symmetry forbids.", "The remaining notes are on the crystal's structure and ground state.", "The ground state's moments on uranium are the spins alone, without the orbital moments that spin–orbit coupling brings. The real moments on uranium, and their order, may be quite different, or they may vanish.", "In our tests on UO₂, CeO₂ and CeF₃, the gap in r²SCAN+U was about 1 to 3 eV too narrow (against the measured gaps in Chen and Kaltsoyannis, J. Phys. Chem. C 126, 11426, 2022; Lukens et al., Chemical Science, 2023; and Itoh et al., Journal of Luminescence, 2009).", "With spin–orbit coupling a gap in r²SCAN+U is usually too narrow, so it needn't be nearer the real one than the gap without.", "r²SCAN+U can choose the wrong magnetic order, or give one to a crystal that really has none."], "caution": "The crystal's structure or ground state is in some doubt; see the notes after the results.", "structure": {"cell": {"a": 9.405, "b": 5.584, "c": 8.459, "beta": 105.36}, "sites": [["Au", "2a", 0, 0, 0], ["U", "2c", 0, 0, 0.5], ["P", "4i", 0.2936, 0, 0.287], ["O", "4i", 0.1853, 0, 0.3972], ["O", "4i", 0.2176, 0, 0.107], ["O", "8j", 0.106, 0.2772, 0.6657]], "relaxed_in": "r²SCAN+U (U = 1 eV on uranium)", "starting_structure": "a calculated one from the Alexandria database"}, "values": {"sites": {"Au": {"isomer_shift_mm_per_s": null, "quadrupole_splitting_mm_per_s": -3.52, "Vzz_1e21_V_per_m2": -32.9, "asymmetry": 0.22, "Vzz_axis": "towards a neighbouring O", "contact_hyperfine_field_T": null}}}, "ground_state": {"method": "r²SCAN+U", "program": "dft", "energy_above_hull_meV_per_atom": 39, "magnetic_order": "antiferromagnetic", "kind_of_order_is_decided_in_this_method": false}, "notes_on_the_results": {"notes": ["The parameters are for atoms at rest. Velocities are for the γ ray of 77.3 keV. They are calculated without the U, on the structure and in the magnetic order that r²SCAN+U gave. The splitting has the sign of eQVzz, for the ground level's tabulated quadrupole moment Q of +547 mb (Stone, IAEA, INDC(NDS)-0833, 2021).", "At Au the isomer shift comes out as −0.09 mm/s.", "At Au the calculation gives a contact hyperfine field of zero.", "By Löwdin's projections in the DFT code, Au's d orbitals hold 9.57 electrons, and dxy + dx²−y² − (dxz + dyz)/2 − dz² is +0.40, with z along the axis of Vzz. These counts move charge from anions to cations, so they compare only between sites with like neighbours, and to about 0.03 electron. A positive imbalance makes Vzz more positive, but uneven p orbitals, which aren't counted, often outweigh it.", "The isomer shift is against a source in Pt, from the density at the nucleus by a straight line that is fitted to the measured shifts of 12 sites. It misses those by nearly a fifth of their range, so the shift isn't given as a value.", "The remaining notes are on the crystal's structure and ground state.", "The magnetic order is undecided, since the lowest states are too close to rank with confidence.", "The gap depends on the order: in r²SCAN+U and on the same k-points, another state, with a net moment of 1.0 μB per formula unit, has a gap that is 0.08 eV narrower.", "The electrons with a U may settle in several states, and this is the lowest that a search found in this cell."]}, "run_times": {"this_property": ["r²SCAN single point with electric field gradients (24 atoms, 96 k-points, spin-polarised): 54 s on 16 vCPUs (Intel Xeon).", "r²SCAN single point, 3 runs (24 atoms, spin-polarised): from 49 s (30 k-points) to 3.0 min (96 k-points) on 16 vCPUs (Intel Xeon), summing to 6.1 min.", "Together these used 1.9 vCPU-hours."]}}